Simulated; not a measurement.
{"formula": "SrIrZn", "space_group": "Imma", "property": "optical response and colour of a metal", "method": {"name": "r²SCAN", "program": "dft", "known_error": "In our tests on 21 metals, its reflectance near 633 nm missed the measured one by 4 percentage points in the median, but by 19 to 28 in copper, TiN and AuAl₂, and in an earlier test by 38 in VN."}, "notes": ["The spectrum is that of independent particles, without local fields or spin–orbit coupling. The free electrons' damping isn't calculated, but taken as 0.1 eV. The transitions between bands are smeared by 0.1 eV, and their lifetimes, which would smooth peaks and dips, are left out.", "A reflectance is a flat surface's at normal incidence, and the colour is that of its mirror reflection in daylight. They and ε are means over polarisations. The film is free-standing and has that mean ε, and the sunlight is AM1.5G. The sphere is far smaller than the wavelength, and a value for a range is a mean over photon energy. The dip is the lowest clear local minimum from 390 to 750 nm, and its place is only rough.", "The lowest plasmon is taken as the first energy at which ε₁ rises through zero with an ε₂ under 2, or under 5 if that zero is sharp. The strongest peak of energy loss can lie far higher. Over 8 eV ε₁ often grazes zero, so the plasmon can be many eV wide, and another zero could have counted. Its energy hasn't been tested against measurement."], "structure": {"cell": {"a": 5.465, "b": 5.742, "c": 7.447}, "sites": [["Sr", "4e", 0, 0.25, 0.6344], ["Ir", "4a", 0, 0, 0], ["Zn", "4c", 0.25, 0.25, 0.25]], "relaxed_in": "r²SCAN", "starting_structure": "a calculated one from the Alexandria database"}, "values": {"unscreened_plasma_energy_of_free_electrons_eV": 3.36, "least_unscreened_plasma_energy_over_polarisations_eV": 3.23, "polarisation_of_plasmon_and_onset": "along c", "lowest_plasmon_eV": 11.98, "interband_onset_eV": null, "reflectance_percent": {"450 nm": 46, "550 nm": 57, "633 nm": 58, "650 nm": 58}, "permittivity_at_633_nm": {"ε1": -5.2, "ε2": 18}, "dip_in_reflectance": {"wavelength_nm": 410, "reflectance_percent": 43}, "interband_ε2": {"0.5 eV": 67, "0.75 eV": 55, "1 eV": 30, "1.25 eV": 26, "1.5 eV": 23, "2 eV": 17, "3 eV": 9.6, "5 eV": 5.5}, "plasmonic_quality_−ε1/ε2_at_633_nm": 0.29, "colour_CIELAB": {"L*": 80, "a*": -1, "b*": 11, "C*": 11}, "sunlight_absorbed_by_an_opaque_piece_percent": 42, "daylight_through_a_10_nm_film_percent": 30, "width_of_hyperbolic_range_eV": 0.0, "absorption_of_a_small_sphere_in_water_um2_per_um3": {"400 to 700 nm": 20, "700 to 1350 nm": 5.8}, "mean_interband_ε2_from_800_to_2500_nm": 38}, "ground_state": {"method": "r²SCAN", "program": "dft", "energy_above_hull_meV_per_atom": 76, "magnetic_order": "none"}, "notes_on_the_results": {"notes": ["The free electrons' plasma energy is 3.36 eV (3.3 along a, 3.2 along b and 3.6 along c). The plasmon is given for light polarised along c, where the crystal conducts best. That polarisation's ε₁ first rises through zero at 1.40 eV, but with an ε₂ of 20 that is too damped to count as a plasmon. The lowest zero that is sharp, or has little loss, is the plasmon at 11.98 eV.", "For light polarised along c, the ε₂ of the transitions between bands is already over 1 at 0.3 eV, the lowest energy that is looked at, so no onset is given. A clear window, in which it stays under 1 just above the plasmon, is looked for only where the plasmon lies under 5 eV.", "At 633 nm, by axis, ε is 2.7 + 14i along a, −12 + 16i along b and −6.3 + 24i along c. Depending on the polarisation, it reflects 45% along a, 68% along b and 62% along c, a contrast of 24 points by the unrounded values.", "The absorption of a small sphere of it in water has no strong, clear peak between 0.5 and 5 eV, but rises to 74 μm² per μm³ by 5 eV. The sphere's plasmon needs ε₁ near −3.5 and a small ε₂.", "From 1.41 eV to 3.86 eV, ε₁ is negative for one polarisation and positive for another, and that is the widest of several such stretches. But to count as hyperbolic it has to be larger in size than ε₂ in both, and no such range is 0.05 eV wide. Within that stretch it comes nearest at 3.08 eV, where ε is 2.8 + 10i along a, 0.72 + 9.8i along b and −3.5 + 10i along c.", "The remaining notes are on the crystal's structure and ground state.", "Spin–orbit coupling takes the ground state's density of states at the Fermi level from 0.56 to 0.67 per eV per atom."]}, "run_times": {"this_property": ["r²SCAN single point with independent-particle optics (6 atoms, 8×8×8 k-mesh, 96 bands, k·p interpolation between the k-points): 1.7 min on 4 vCPUs (AMD EPYC)."]}}